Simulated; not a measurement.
{"formula": "Hf2Al3", "space_group": "Fdd2", "property": "surface energy and work function", "of": {"face": "(1 1 1)", "terminations": ["Al, with Al at 0.35 Å and Hf at 0.58 Å beneath it as cut", "HfAl, with Hf at 0.66 Å beneath it as cut"]}, "method": {"name": "r²SCAN on a slab", "program": "dft", "known_error": "In our r²SCAN tests, work functions were 0.2 eV too low on average and up to 0.7 (37 faces of 16 crystals), and five elements' mean surface energies within 21% of measurement; compounds' are untested."}, "notes": ["The surface stress is rough: in our test on one face of a metal, it went from 0.8 to 1.9 N/m with the mesh and the thickness.", "The slab's two sides differ, so its energy and stress are their means, and any pair of numbers is in the order of the terminations.", "The slab is bare and stoichiometric. A learned potential (PET-OMat) chose its cut and starting positions, from which r²SCAN relaxed it, with its middle held. A reconstruction may have been missed, and no other thickness was tried.", "The values leave out spin–orbit coupling."], "values": {"mean_surface_energy_J_per_m2": 2.04, "work_function_eV": [4.23, 4.11], "mean_tensile_surface_stress_averaged_over_directions_N_per_m": 1.9, "outer_atoms_move_out_from_slab_middle_A": [{"Al": -0.11}, {"Hf": -0.17, "Al": 0.05}]}, "structure": {"cell": {"a": 9.491, "b": 13.766, "c": 5.496}, "sites": [["Hf", "16b", 0.0665, 0.1971, 0], ["Al", "8a", 0, 0, 0.1347], ["Al", "16b", 0.068, 0.1147, 0.5084]], "relaxed_in": "r²SCAN", "starting_structure": "a calculated one from the Materials Project", "slab": {"atoms": 30, "thickness_A": 13.5, "surface_cell": {"a": 5.48, "b": 7.41, "gamma": 100.7}}}, "ground_state": {"method": "r²SCAN", "program": "dft", "energy_above_hull_meV_per_atom": 20, "magnetic_order": "none"}, "notes_on_the_results": {"notes": ["The cut breaks 30.1 Hf–Al (2.83 to 3.16 Å), 10.0 Al–Al (2.63 to 2.76 Å) and 7.5 Hf–Hf (3.36 to 3.38 Å) bonds per nm², for the two new faces together.", "Another cut of this face gives 2.01 J/m², as the mean of its two sides."]}, "run_times": {"this_property": ["The learned potential PET-OMat, first guess at the structure, which DFT may not use (10 atoms): 9 s on 4 vCPUs (AMD EPYC).", "The learned potential PET-OMat, screening and relaxations of candidate slabs, 4 runs (at most 112 atoms): from 46 s (1 face) to 3.5 min (12 faces) on 16 vCPUs (Intel Xeon), summing to 6.6 min.", "r²SCAN relaxation in a fixed cell, 6 runs (cell with vacuum): from 55 s (20 atoms, 49 k-points, 5 steps) to 2.4 min (40 atoms, 28 k-points, 6 steps) on 16 vCPUs (AMD EPYC), summing to 11 min.", "r²SCAN single point, 11 runs: from 18 s (10 atoms, 10×10×10 k-mesh) to 2.1 min (30 atoms, 80 k-points, cell with vacuum) on 16 vCPUs (AMD EPYC), summing to 14 min.", "Together these used 8.3 vCPU-hours.", "These runs were for 6 cuts of its faces together."]}}